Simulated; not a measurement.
{"formula": "MnF2", "space_group": "P4_2/mnm", "property": "the electronic and static permittivities, Born charges and optical vibrations at Γ", "method": {"name": "the dielectric response, starting from the crystal as relaxed in r²SCAN+D3", "program": "our DFT code", "run_in": "r²SCAN+D3, with HSE06's ε∞", "as_run": ["Our DFT code calculated the vibrations at Γ and the Born charges in r²SCAN+D3, from the forces and the Berry phases with atoms moved, for the relaxed crystal, in its magnetic order. Perturbation theory here doesn't take that functional with spin, so the electronic permittivity is HSE06's, on the same structure. In our tests HSE06's electronic permittivity was 5% below the measured one in MnO, and 7 to 25% below PBEsol+U's in four oxides."], "by_quantity": ["birefringence: HSE06, on the structure from r²SCAN+D3, of the electrons alone, at long wavelengths; in size", "electronic permittivity: HSE06, on the structure from r²SCAN+D3", "refractive index: HSE06, on the structure from r²SCAN+D3, of the electrons alone, at long wavelengths"], "in_general": "Perturbation theory gives the electronic permittivity and, except in most magnets, the Born charges. Where it can't take the ground state's functional, another stands in. Harmonic vibrations give the ions' part. Against measurements, r²SCAN's electronic permittivity was typically 5% off (HSE06's 2%), at worst 31% high or 66% low, and the top frequency 3%. Across 120 crystals, r²SCAN's static permittivity was typically 4% off below 20, and 21% above. Our DFT code gives the electrons' response and force constants. A repeat uses VASP. Our own scripts take slopes where runs give only forces or Berry phases, impose symmetry and sum rules, find the modes, and apply Gonze and Lee's formulas."}, "notes": ["Our DFT code calculated the vibrations at Γ and the Born charges in r²SCAN+D3, from the forces and the Berry phases with atoms moved, for the relaxed crystal, in its magnetic order. Perturbation theory here doesn't take that functional with spin, so the electronic permittivity is HSE06's, on the same structure. In our tests HSE06's electronic permittivity was 5% below the measured one in MnO, and 7 to 25% below PBEsol+U's in four oxides."], "caution": "Some of these results are doubtful; see the notes after them.", "values": {"electronic_permittivity": "2.3 (in HSE06, on the structure from r²SCAN+D3)", "static_permittivity": 7.6, "refractive_index": "1.516 (in HSE06, on the structure from r²SCAN+D3)", "birefringence": "0.026 (in HSE06, on the structure from r²SCAN+D3)", "lowest_optical_vibration_at_Γ_in_cm⁻¹": "41 (in r²SCAN+D3)", "highest_vibration_at_Γ_without_the_longitudinal_shift_in_cm⁻¹": "483 (in r²SCAN+D3)", "highest_vibration_at_Γ_with_the_longitudinal_shift_in_cm⁻¹": 513}, "structure": {"cell": {"a": 4.851, "c": 3.287}, "sites": [["Mn", "2a", 0, 0, 0], ["F", "4f", 0.3037, 0.3037, 0]], "relaxed_in": "r²SCAN+D3", "starting_structure": "a measured one from the Crystallography Open Database"}, "notes_on_the_results": {"notes": ["Electronic permittivity ε∞, with the ions held: 2.27 in the plane of a and b and 2.35 along c, with a mean of 2.30. Well below the gap and above the vibrations, the mean gives a refractive index of 1.516, and the birefringence is 0.026, with the higher index for a field along c.", "Born charges in e, as means over directions: Mn +2.38 (principal values +2.11, +2.48 and +2.56), F −1.19 (principal values −1.60, −1.28 and −0.70).", "Static permittivity, with the ions free and the cell held: 7.89 in the plane of a and b and 6.98 along c, with a mean of 7.59. Of the 5.29 that the ions add to the mean, 2.58 comes from the vibration at 149 cm⁻¹ (kinetic energy 75% F and 25% Mn), 1.54 from that at 284 cm⁻¹ (59% F and 41% Mn) and 1.15 from that at 372 cm⁻¹ (82% F and 18% Mn). The polar vibrations' mean frequency, weighted by what each adds and taken over inverse squares, is 192 cm⁻¹.", "Optical vibrations at Γ, without the longitudinal shift, in cm⁻¹: 41, 115, 149* (×2), 218, 237 (×2), 259* (×2), 284*, 326, 335, 372* (×2), 483. Those marked * are infrared-active. The lowest one's kinetic energy is 100% F, and the highest one's 100% F. With the field that a long polar wave brings, the highest frequency in any direction is 513 cm⁻¹, and that vibration's kinetic energy is 69% F and 31% Mn.", "For comparison, the crystal was relaxed again and calculated wholly in PBEsol, with a U of 3.9 eV on Mn, without dispersion forces. Its volume there is 2.9% larger. That gives a mean electronic permittivity of 2.48 and a static one of 7.83, with the lowest vibration at 53 cm⁻¹."], "on_the_method": {"caveats": ["D3's coefficients change steeply with this crystal's size, which may have given it a false cell, energy, modulus or magnetic order."]}}, "run_times": {"this_calculation": ["Our DFT code, r²SCAN+D3 finite-difference Γ-point phonons with their ground state (6 atoms, 175 k-points, spin-polarised): 42 s on 16 vCPUs (Intel Xeon).", "Our DFT code, r²SCAN+D3 single point with Berry-phase polarisation, 6 runs (6 atoms, 175 k-points, spin-polarised): 10 to 27 s each on 4 vCPUs (AMD EPYC), summing to 97 s.", "Our DFT code, HSE06 single point (6 atoms, 45 k-points, spin-polarised): 11 s on 16 vCPUs (AMD EPYC).", "Our DFT code, HSE06 DFPT permittivity and Born charges with their ground state (6 atoms, 45 k-points, 96-point k-mesh for the field's response in a reduced basis, 36-point k-mesh for the exact exchange in that response, spin-polarised): 8.0 min on 16 vCPUs (AMD EPYC).", "Our DFT code, PBEsol+U single point, 2 runs (6 atoms, spin-polarised): 5 s (175 k-points) and 8 s (448 k-points) on 4 vCPUs (Intel Xeon).", "Our DFT code, PBEsol+U relaxation (6 atoms, 175 k-points, spin-polarised, 6 steps): 17 s on 4 vCPUs (Intel Xeon).", "Our DFT code, PBEsol+U single point with band energies, 2 runs (6 atoms, 448 k-points, spin-polarised): 17 s (bands at 39 k-points) and 21 s (bands at 141 k-points) on 4 vCPUs (Intel Xeon).", "Our DFT code, PBEsol+U DFPT Γ-point phonons, permittivity and Born charges with their ground state (6 atoms, 175 k-points, spin-polarised): 42 s on 16 vCPUs (Intel Xeon).", "Together these used 2.7 vCPU-hours."]}}